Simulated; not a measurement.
{"material": "amorphous In₃₇Hf₂₅Ga₂₀Zn₁₈ oxide", "nominal_atomic_percent": {"Ga": 7.89, "Hf": 9.86, "In": 14.6, "O": 60.55, "Zn": 7.1}, "how_its_cells_were_made": "The learned potential PET-MAD-S 1.6 cooled 6 melts of about 99 atoms (starting temperature 3900 to 4500 K) at 85 to 98 K/ps, with its pressure corrected to DFT's, to 45% of their starting temperature, and then to 300 K in a few ps. VASP, in r²SCAN+rVV10 without spin, then relaxed each glass's atoms and volume at 0 K. Springs kept the hot anions from pairing. So fast a quench leaves more disorder than a real glass has, and the composition may really crystallise or unmix.", "cell": "Number 2 of 6. One cell's values scatter about the glass's.", "atoms_in_the_cell": {"Ga": 7, "Hf": 10, "In": 15, "O": 60, "Zn": 7}, "structure": {"method": "A learned potential's quench, last relaxed in r²SCAN+rVV10 by our DFT code.", "cubic_cell_side_angstrom": 10.765, "positions_angstrom": {"Ga": [[4.15, 8.46, 6.65], [7.04, 6.14, 9.37], [3.96, 0.19, 3.99], [9.42, 8.27, 9.31], [5.53, 7.33, 0.66], [1.41, 5.62, 3.92], [0.46, 7.62, 6.59]], "Hf": [[5.37, 5.17, 6.29], [0.24, 10.1, 1.32], [7.03, 2.6, 8.34], [2.07, 2.24, 2.86], [8.74, 6.08, 4.71], [9.77, 6.96, 1.63], [1.45, 3.99, 0.24], [1.77, 0.49, 6.31], [4.7, 7.64, 3.64], [8.47, 1.22, 0.85]], "In": [[7.33, 9.4, 2.83], [6.05, 10.6, 5.92], [9.29, 0.13, 7.14], [7.09, 4.79, 1.52], [5.36, 1.74, 0.88], [9.65, 4.96, 8.09], [2.18, 7.07, 1.1], [2.48, 6.0, 8.21], [1.83, 9.51, 8.89], [3.78, 9.83, 1.12], [7.68, 8.12, 6.74], [9.6, 3.56, 2.99], [6.37, 10.01, 9.24], [6.52, 2.94, 4.26], [0.3, 1.94, 9.01]], "O": [[1.18, 2.44, 7.01], [5.2, 2.79, 9.58], [9.18, 10.45, 2.39], [2.67, 1.41, 4.7], [6.08, 8.88, 4.44], [3.85, 10.06, 5.73], [8.55, 6.84, 8.46], [5.86, 5.56, 0.0], [5.54, 6.29, 2.42], [4.74, 0.13, 10.35], [3.33, 9.2, 3.24], [10.36, 5.6, 3.29], [9.75, 8.56, 0.32], [5.56, 8.78, 1.88], [3.75, 0.95, 2.19], [5.59, 1.04, 4.34], [2.95, 0.27, 7.98], [8.43, 6.06, 0.57], [3.52, 4.6, 7.08], [6.44, 3.41, 6.54], [10.24, 0.71, 0.01], [7.39, 1.22, 9.99], [0.48, 3.06, 1.85], [8.59, 2.21, 4.23], [1.13, 9.36, 5.91], [2.83, 5.27, 10.11], [1.43, 6.99, 5.08], [10.56, 0.91, 5.51], [7.04, 6.33, 5.77], [9.03, 2.14, 7.77], [6.32, 0.78, 7.7], [2.99, 3.6, 1.65], [0.28, 8.18, 8.46], [8.5, 7.56, 3.12], [0.38, 0.1, 8.07], [8.47, 3.11, 1.26], [2.89, 6.27, 2.92], [0.59, 5.87, 0.76], [4.85, 4.28, 4.53], [4.37, 7.0, 5.53], [1.07, 0.51, 2.63], [5.53, 5.84, 8.22], [5.82, 8.9, 7.35], [6.84, 0.47, 1.77], [3.79, 7.86, 0.22], [9.51, 7.58, 5.89], [6.62, 8.04, 10.08], [9.46, 4.59, 5.94], [8.13, 10.12, 5.6], [2.11, 2.29, 10.09], [0.71, 8.27, 2.32], [7.79, 4.38, 8.98], [1.86, 9.68, 0.18], [0.65, 5.84, 7.37], [0.0, 3.92, 9.55], [8.36, 9.51, 8.41], [1.61, 3.82, 4.26], [5.77, 3.29, 2.15], [7.8, 4.67, 3.53], [2.97, 7.99, 7.95]], "Zn": [[10.0, 2.75, 5.98], [9.34, 0.38, 4.18], [3.68, 1.53, 9.2], [4.62, 4.62, 9.58], [1.54, 8.7, 4.09], [2.3, 3.63, 6.05], [4.27, 4.64, 2.71]]}}, "density": {"method": "The volume that VASP's r²SCAN+rVV10 gave after the learned potential's quench.", "known_error": "It was 4% from the measured density (root mean square) in 45 oxide glasses and dense films.", "g_per_cm3": 7.2}, "thermal_conductivity": {"method": "Calculated by the harmonic theory of Allen and Feldman, in r²SCAN+rVV10 without spin, by our plane-wave PAW DFT code. That relaxed the cell's atoms again at its volume, to 0.003 eV/Å, and found its force constants by perturbation theory, at 500 eV and Γ. They were interpolated to 4×4×4 wavevectors, with the long-ranged forces of the Born charges. A mode's diffusivity sums its couplings to the others by the heat flux, and we gave that sum's delta function a Gaussian's standard deviation of 1 meV, which is four spacings of the lower half of the modes. The modes have Bose–Einstein statistics, and the structure is frozen at every temperature. Anharmonicity, the long free paths of sound waves, any electrons' heat and a film's interfaces are left out.", "known_error": "It usually reads low, and it failed its check on films. For about 55 bulk oxide glasses at room temperature, it gave a median 0.8 of the measured value, and 0.65 to 1.1 for eight in ten. About a quarter of those were measured as diffusivities, which we multiplied by our own heat capacities. For 19 oxide and nitride films the median was 0.8 too, but that range was 0.5 to 1.6, and it predicted the changes between one laboratory's films no better than assuming none. In–Zn and In–Ga–Zn oxides read 0.45 to 0.75, and no oxide of Hf or Zr could be checked. Other temperatures are nearly unchecked, and the cold values can be much lower still, as Si₃N₄'s was at 100 K.", "at_300_k_w_per_m_k": 0.787, "along_x_y_and_z_at_300_k_w_per_m_k": [0.774, 0.818, 0.769], "by_temperature_w_per_m_k": {"100 K": 0.428, "150 K": 0.568, "200 K": 0.667, "250 K": 0.737, "300 K": 0.787, "400 K": 0.847, "500 K": 0.88, "600 K": 0.9}}, "dielectric_response": {"method": "Perturbation theory in r²SCAN+rVV10 by our DFT code, on a shifted 2×2×2 mesh, with the ions' part from the harmonic modes at Γ. One soft mode can dominate that part in a cell.", "known_error": "These weren't themselves checked against measurements. In 356 oxide cells both constants were a median 2% above those of a method in VASP, whose static constant erred by about 25% against measured oxides. That one was 1.6 to 1.8 times too high for five of nine films with much La or Zr, and only 0.4 to 0.6 of the four highest measured constants, those of Nb₂O₅, SrTa₂O₆, LaLuO₃ and a bismuth borate.", "electronic_dielectric_constant": 4.18, "static_dielectric_constant": 17.2, "mean_born_charges_e": {"Ga": 3.08, "Hf": 4.89, "In": 3.28, "O": -2.25, "Zn": 2.17}}, "run_times": ["r²SCAN+rVV10 relaxation, perturbation theory with a field and Allen–Feldman sums in our DFT code (99 atoms): 618 s on 16 vCPUs (AMD EPYC)."]}